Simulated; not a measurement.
{"formula": "K5AgBr6", "space_group": "C2/m", "property": "relaxed structure and formation energy", "method": {"name": "r²SCAN+rVV10", "program": "dft"}, "notes": ["The hull is built from a list of measured and predicted phases of these elements, in the same method. Most of those were relaxed by a learned potential and then loosely by DFT, which in a few left the potential's cell as it was.", "In our tests the cohesive energies of 22 transition metals missed by 0.4 eV per atom on average, and a compound carries its elements' errors in proportion.", "A label such as K1 counts that element's sites, in the structure's order.", "The formation energy is relative to bcc K, fcc Ag and solid Br₂.", "Our list of phases has no other structure of this formula, so none was compared.", "r²SCAN+rVV10 puts Cu's and Ag's filled d levels too high, so such a compound's gap is typically 1 to 2 eV too narrow, and can close."], "structure": {"cell": {"a": 7.828, "b": 13.585, "c": 7.814, "beta": 109.52}, "sites": [["K", "2a", 0, 0, 0], ["K", "4g", 0, 0.3293, 0], ["K", "4h", 0, 0.1659, 0.5], ["Ag", "2d", 0, 0.5, 0.5], ["Br", "4i", 0.2712, 0, 0.7344], ["Br", "8j", 0.2355, 0.3435, 0.7372]], "relaxed_in": "r²SCAN+rVV10", "before_relaxation": {"source": "a calculated one from the Alexandria database", "space_group": "C2/m", "cell": {"a": 8.004, "b": 14.029, "c": 7.983, "beta": 108.67}, "sites": [["K", "2a", 0, 0, 0], ["K", "4g", 0, 0.3335, 0], ["K", "4h", 0, 0.1701, 0.5], ["Ag", "2d", 0, 0.5, 0.5], ["Br", "4i", 0.2838, 0, 0.7128], ["Br", "8j", 0.2485, 0.3387, 0.75]]}}, "values": {"formation_energy_eV_per_atom": -1.695, "energy_above_hull_meV_per_atom": 27, "cohesive_energy_eV_per_atom": 3.08, "band_gap_eV": 3.54, "gap_is_direct": false, "least_direct_gap_eV": 3.61, "density_g_per_cm3": 3.32, "volume_Å3_per_atom": 32.63, "magnetic_order": "none", "dimensions_of_bonding": 3, "is_polar": false, "nearest_neighbours_Å": {"Ag–Br": 2.96, "K–Br": 3.19}, "neighbours": {"K1": "6 Br (4 at 3.19 and 2 at 3.43 Å) [KBr₆ octahedron, angles 84 to 96°]", "K2": "6 Br (2 at 3.19, 2 at 3.23 and 2 at 3.34 Å) [KBr₆ octahedron, angles 82 to 94°]", "K3": "6 Br (2 at 3.21 and 4 at 3.22 Å) [KBr₆ octahedron, angles 83 to 94°]", "Ag": "6 Br (2 at 2.96 and 4 at 3.01 Å) [AgBr₆ octahedron]", "Br1": "1 Ag at 2.96 Å and 5 K (2 at 3.22, 2 at 3.23 and 1 at 3.43 Å)", "Br2": "1 Ag at 3.01 Å and 5 K at 3.19 to 3.34 Å"}, "lowest_mixture_of_other_formulas": [{"formula": "KBr", "space_group": "Fm-3m", "share_of_atoms": 0.833, "formation_energy_eV_per_atom": -1.979, "structure_is_from": "the Materials Project"}, {"formula": "AgBr", "space_group": "Fm-3m", "share_of_atoms": 0.167, "formation_energy_eV_per_atom": -0.436, "structure_is_from": "the Materials Project"}], "energy_above_that_mixture_meV_per_atom": 27}, "notes_on_the_results": {"notes": ["DFT reaches this structure both by itself and after a learned potential has taken the relaxation's first steps. No distortion of lower symmetry was looked for, except any that an order of spins or orbitals brings, so the crystal may be unstable against one.", "The relaxed crystal is itself among the listed phases, one from Alexandria.", "No moments survive from a start with parallel spins.", "The band gap is indirect, from the zone-boundary point k = (0, 0, 0.5) to Γ. The least direct gap lies at Γ. Here k is in the reciprocal axes of the conventional cell."], "on_the_method": {"known_error": "On compounds with a large volume per atom in our tests, it missed measured formation enthalpies by 0.06 eV per atom and volumes by 1.7% on average. Its competing phases and elements may have used any of our builds. Put on one zero, their energies agreed within 0.13 meV per atom in nine of ten, but about one magnetic run in fifty ended in another state."}}, "run_times": {"relaxation_and_ground_state": ["The learned potential PET-MAD, first guess at the structure, which DFT may not use (12 atoms): 11 s on 4 vCPUs (Intel Xeon).", "r²SCAN+rVV10 single point, 2 runs (12 atoms, 3×3×3 k-mesh, spin-polarised): 18 to 21 s each on 4 vCPUs (Intel Xeon).", "r²SCAN+rVV10 single point (12 atoms, 108 k-points): 12 s on 16 vCPUs (Intel Xeon).", "r²SCAN+rVV10 relaxation, 2 runs (12 atoms, 5 steps): 6 s (3×3×3 k-mesh) and 9 s (20 k-points) on 16 vCPUs (Intel Xeon).", "r²SCAN+rVV10 single point with band energies, 2 runs (12 atoms, 3×3×3 k-mesh): 4 s (bands at 43 k-points) and 5 s (bands at 80 k-points) on 16 vCPUs (AMD EPYC).", "Together these used 13 vCPU-minutes."]}}